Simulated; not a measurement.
{"formula": "Rb2RaCd2O4", "space_group": "C2/m", "property": "orbital make-up of the electronic states", "method": {"name": "r²SCAN, with Löwdin's projections of the states", "program": "our DFT code", "known_error": "In our tests on 61 crystals, our DFT code and VASP agreed within 0.05 eV on a centre and 1 point on a share nine times in ten, but another choice of orbitals often changes a share by 10 to 60% of itself, and typically moves a centre by 0.1 eV, or by 0.3 for an early metal's d and 0.7 for a metal's p."}, "notes": ["Our DFT code projects the states on free atoms' orbitals, made orthogonal by Löwdin's method, and our own script averages over energy, so counts and shares are approximate.", "A shell's centre is the mean energy of the middle 80% of its filled states, over all its element's atoms, and its marks are the means around their 10% and 90% points. Its count includes its share of the bonds, so a formally empty shell has one too.", "What a shell has below the lowest energy that is counted, as in the 2s bands of N, O and F, is left out, so its count can be short.", "In our tests against measurement (in arXiv:1505.05245 and arXiv:2007.11150), r²SCAN put the d states of Zn and Cd 1.6 to 3.2 eV too high.", "Energies are from the valence-band top, and states are counted down to −12 eV, or −17 for Rb 4p and Cd 4d. A shell may have gaps between its marks, so its centre is a mean and needn't be a level. Weight in a distant band can pull a mark far out, and the centre too.", "The shares of the highest filled and the lowest empty state are means over any states that are degenerate with them. Those within 0.3 eV can differ, since a flatter band nearby can outweigh that state.", "The empty d shell of Ra is projected on for the shares, and not for the counts.", "The d shell of Ra is wide enough to take in part of the neighbours' states, so its weight in the filled states can be too high.", "These states are calculated without spin–orbit coupling, which would split Rb 4p.", "The remaining notes are on the crystal's structure and ground state.", "Nearly all the compounds of Ra from which the hull is built are copies of like elements' compounds, so a missing competing phase is likelier than usual.", "The gap of an oxide of Zn, Cd, In or tetravalent Sn in r²SCAN is often half the real one."], "caution": "Some of these results are doubtful; see the notes after them.", "values": {"filled_shells": {"Rb 4p": {"electrons_per_atom": 6.0, "centre_eV": -10.32, "lower_mark_eV": -10.6, "upper_mark_eV": -10.0}, "Cd 4d": {"electrons_per_atom": 9.9, "centre_eV": -7.0, "lower_mark_eV": -7.3, "upper_mark_eV": -6.3}, "O 2p": {"electrons_per_atom": 5.3, "centre_eV": -1.22, "lower_mark_eV": -3.7, "upper_mark_eV": -0.2}}, "shares_within_0.3_eV_of_the_valence_band_top_percent": {"O 2p": 89, "Cd 4d": 3, "Ra 6d": 1, "the rest": 7}, "shares_within_0.3_eV_of_the_conduction_band_bottom_percent": {"O 2p": 19, "Cd 4d": 3, "Ra 6d": 2, "the rest": 77}, "shares_of_the_highest_filled_state_percent": {"O 2p": 90, "Cd 4d": 3, "the rest": 7}, "shares_of_the_lowest_empty_state_percent": {"O 2p": 16, "Cd 4d": 3, "Ra 6d": 2, "the rest": 80}}, "structure": {"cell": {"a": 13.142, "b": 3.951, "c": 9.651, "beta": 128.43}, "sites": [["Rb", "4i", 0.1752, 0, 0.7786], ["Ra", "2a", 0, 0, 0], ["Cd", "4i", 0.3686, 0, 0.623], ["O", "4i", 0.2214, 0, 0.3445], ["O", "4i", 0.4398, 0, 0.1409]], "relaxed_in": "r²SCAN", "starting_structure": "a guess, made by putting other elements into another crystal's structure, with its cell estimated from like compounds, by learned potentials and a fit to DFT's volumes"}, "ground_state": {"method": "r²SCAN", "program": "our DFT code", "energy_above_hull_meV_per_atom": 12, "magnetic_order": "none"}, "notes_on_the_results": {"notes": ["The highest energy at which Rb 4p holds most of the states is −9.98 eV, and the next band begins 0.25 eV above that.", "The rest of the states lies in shells that aren't named, such as most elements' outer s, or in no orbital, as between the atoms. At the conduction-band bottom it is so large that the named shells are a poor description. Most metals' empty p shells aren't projected on, so their neighbours' counts and shares take in part of that weight."]}, "run_times": {"this_property": ["Our DFT code, r²SCAN single point with density of states, 2 runs (9 atoms, 7×7×7 k-mesh, 15×15×15 k-mesh for the density of states): 31 s to 2.3 min each on 16 vCPUs.", "Of these, the runs added for the analysis of the shells (methods run: r²SCAN) used 37 vCPU-minutes.", "Of these, the runs added for the analysis of the band edges (methods run: r²SCAN) used 8.3 vCPU-minutes.", "A calculation may also rest on runs that weren't added for it."]}}